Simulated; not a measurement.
{"formula": "Hf4VSn3", "space_group": "I4/mcm", "property": "altermagnetism and spin splitting", "method": {"name": "r²SCAN", "program": "dft", "known_error": "Its classing of a given order agreed with a second analysis for all 137 antiferromagnets in our tests, so it is as sure as the calculated order and structure."}, "notes": ["The values leave out spin–orbit coupling.", "The remaining notes are on the crystal's structure and ground state.", "r²SCAN can give a metal moments that are too large, or that the real one lacks, and can choose the wrong order."], "structure": {"cell": {"a": 10.99, "c": 5.514}, "sites": [["Hf", "16k", 0.0803, 0.2237, 0], ["V", "4b", 0, 0.5, 0.25], ["Sn", "4a", 0, 0, 0.25], ["Sn", "8h", 0.1575, 0.6575, 0]], "relaxed_in": "r²SCAN", "starting_structure": "a calculated one from the Alexandria database"}, "values": {"is_altermagnet": false, "largest_spin_moment_within_a_sphere_μB": 1.92}, "ground_state": {"method": "r²SCAN", "program": "dft", "energy_above_hull_meV_per_atom": 56, "magnetic_order": "antiferromagnetic"}, "notes_on_the_results": {"notes": ["In the calculated order, spins are opposed in all of the V–V pairs at 2.76 Å. The real crystal's pattern can be another.", "It isn't an altermagnet, since an inversion takes one spin's atoms to the other's, which makes the two spins' bands the same at every k-point. None of the orders that were searched is one."]}}